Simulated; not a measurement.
{"formula": "Mg3HgS4", "space_group": "P-43m", "property": "surface energy and band edges", "of": {"face": "(2 1 0)", "termination": "half a plane of Mg, with S at 0.62 Å beneath it as cut"}, "method": {"name": "r²SCAN on a slab, with HSE06 for the band edges that are marked so", "program": "dft", "known_error": "In our tests on ten faces, ionisation energies were on average 0.4 eV off in HSE06 and 0.8 in r²SCAN, and up to 1.1 and 1.7 too low (MgO), and seven faces' affinities 0.3 and 0.4 eV off on average, and up to 0.9 and 1.2; the surface energy is untested."}, "notes": ["The band edges are the crystal's own, and leave out the face's states in the gap.", "The cut leaves half of one plane on each side, and a face that ends in a whole plane can have very different values.", "The cut breaks 8.2 Mg–S (2.45 Å) and 2.7 Hg–S (2.57 Å) bonds per nm², for the two new faces together.", "The slab is bare and stoichiometric. A learned potential (PET-OMat) chose its cut and starting positions, from which r²SCAN relaxed it, with its middle held. A reconstruction may have been missed.", "The values leave out spin–orbit coupling.", "The remaining notes are on the crystal's structure and ground state.", "The gap in r²SCAN is typically 20 to 30% too narrow, by our tests."], "caution": "Some of these results are doubtful; see the notes after them.", "values": {"surface_energy_J_per_m2": 0.73, "ionisation_energy_eV": 6.43, "electron_affinity_eV": 4.03, "ionisation_energy_hse06_eV": 6.81, "electron_affinity_hse06_eV": 3.83, "gap_at_face_eV": 1.95, "filled_surface_states_above_valence_top_eV": 0.45, "tensile_surface_stress_averaged_over_directions_N_per_m": 0.4, "outer_atoms_move_out_from_slab_middle_A": {"Mg": {"least": -1.1, "greatest": -0.66}}}, "structure": {"cell": {"a": 5.724}, "sites": [["Mg", "3c", 0, 0.5, 0.5], ["Hg", "1a", 0, 0, 0], ["S", "4e", 0.2587, 0.2587, 0.2587]], "relaxed_in": "r²SCAN", "starting_structure": "a calculated one, made by putting other elements into a structure from the Materials Project or the Crystallography Open Database and relaxing it with the learned potential PET-OMat", "slab": {"atoms": 96, "thickness_A": 15.4, "surface_cell": {"a": 11.45, "b": 12.8, "gamma": 90.0}}}, "ground_state": {"method": "r²SCAN", "program": "dft", "energy_above_hull_meV_per_atom": 34, "magnetic_order": "none"}, "notes_on_the_results": {"notes": ["Relaxing forms new Mg–S bonds of 2.48 Å in place of severed ones.", "It moves Mg atoms by up to 2.4 Å, so the values are of a face that has rearranged, and may no longer end as it was cut."]}, "run_times": {"this_property": ["The learned potential PET-OMat, first guess at the structure, which DFT may not use (8 atoms): 8 s on 4 vCPUs (AMD EPYC).", "The learned potential PET-OMat, screening and relaxations of candidate slabs, 3 runs (at most 128 atoms): from 59 s (1 face) to 3.9 min (9 faces) on 16 vCPUs (Intel Xeon), summing to 6.2 min.", "r²SCAN single point, 7 runs (cell with vacuum): from 16 s (40 atoms, 12 k-points) to 1.9 min (48 atoms, 50 k-points) on 16 vCPUs, summing to 5.0 min.", "r²SCAN single point, 11 runs: from 8 s (8 atoms, 72 k-points) to 71 s (8 atoms, 1,300 k-points) on 4 vCPUs (AMD EPYC), summing to 5.1 min.", "r²SCAN relaxation in a fixed cell, 6 runs (cell with vacuum): from 10 s (24 atoms, 6 k-points, 5 steps) to 86 s (96 atoms, 4 k-points, 7 steps) on 16 vCPUs (AMD EPYC), summing to 3.4 min.", "r²SCAN single point with band energies, 3 runs (cell with vacuum): from 29 s (32 atoms, 16 k-points, bands at 24 k-points) to 2.0 min (96 atoms, 4 k-points, bands at 12 k-points) on 16 vCPUs (AMD EPYC), summing to 3.3 min.", "r²SCAN single point with band energies (8 atoms, 54 k-points, bands at 1 k-point): 6 s on 4 vCPUs (AMD EPYC).", "HSE06 single point with band energies (8 atoms, 54 k-points, bands at 2 k-points): 14 s on 16 vCPUs (AMD EPYC).", "HSE06 single point, 3 runs (cell with vacuum): from 23 s (24 atoms, 9 k-points) to 1.7 min (64 atoms, 2 k-points) on 16 vCPUs (AMD EPYC), summing to 2.6 min.", "Together these used 5.9 vCPU-hours.", "These runs were for 4 cuts of its faces together."]}}